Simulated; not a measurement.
{"material": "amorphous SiO₂/largely crystalline HfO₂ with an oxide layer of 50% Ca and 50% Ga", "family": "dipole layers between amorphous silica and largely crystalline hafnia", "design": {"dopant": "Ca", "codopant": "Ga", "share": 50}, "added_cations_1e14_per_cm2": {"Ca": 3.63, "Ga": 3.63}, "method": "Learned potentials made this structure. NEP89 quenched the two films, and PET-MAD relaxed them, and then, with every mass set to 25 u, melted the middle of the stack at 5000 K, held it at 3200 K for 4.5 ps, cooled it to 1400 K in 9 ps and then to 100 K, and relaxed it. r²SCAN at 500 eV (PAW, Γ point, dipole correction) then relaxed it for up to 12 steps, towards 0.12 eV/Å. Atoms tagged 0 stayed where the potentials put them, and those tagged 2 moved as one body. The undoped stacks' and crystalline oxides' values were calculated beforehand in the DFT code, with the same PAW files. A threshold shift is the vacuum step of a blank, which is the same stack with a layer of HfO₂, less this stack's.", "check_against_measurements": "This method missed its check: for six elements, differences between mean shifts were 0.32 V off, where 0.25 was allowed and predicting no change gives 0.44. That supports a large change's direction, and not its size. The other quantities are unchecked. No measured shift was compared for Ca. No measured shift was compared for Ga.", "limits": "There is no silicon channel, gate metal or fixed charge, and the layer was put at the interface by hand. The potentials have no explicit long-range electrostatics. PET-MAD's energies favour large dipoles more than r²SCAN's do, so it probably exaggerates differences between layers. The slab's free faces can set its gap. The melt's height is fixed by an assumed volume for each oxide, which the added thickness mostly repeats.", "note": "This is one small glass. Its step scatters from glass to glass by 0.6 to 1.2 V, depending on the layer, so only the mean of many is a prediction. A state's shares are as the DFT code divides it among the atoms, and another division would give other shares.", "zero_of_the_shifts": "The blank only adds HfO₂ to HfO₂, which should shift nothing, yet its vacuum step lies 0.26 ± 0.05 V from that of the stack with no layer, for an unknown cause. So the zero of these shifts is unsure by about that much, and those from the blank were mostly more negative than the measured ones.", "threshold_shift_of_all_cells_V": {"mean": -0.454, "standard_error": 0.081, "cells": 127, "mean_from_the_stack_with_no_layer": -0.193}, "r2SCAN": {"vacuum_step_hafnia_less_silica_eV": -1.873, "slab_gap_eV": 3.155, "highest_filled_state_shares": {"Si": 0.04, "O": 0.94, "Hf": 0.0, "Ca": 0.02, "Ga": 0.0}, "lowest_empty_state_shares": {"Si": 0.03, "O": 0.57, "Hf": 0.11, "Ca": 0.03, "Ga": 0.26}, "threshold_shift_V": 0.345, "largest_force_left_eV_per_angstrom": 0.112, "dopants": {"Ca": {"effective_coordination_number": 5.26, "oxygen_bond_angstrom": 2.347, "share_of_its_oxygens_on_Si": 0.55, "share_of_its_oxygens_on_Hf": 0.5}, "Ga": {"effective_coordination_number": 3.96, "oxygen_bond_angstrom": 1.845, "share_of_its_oxygens_on_Si": 0.57, "share_of_its_oxygens_on_Hf": 0.36}}, "Si_O_Si_bridges": 42, "oxygens_on_one_Si": 13, "O_O_bonds": 0}, "structure_from_the_learned_potentials": {"cell_angstrom": [10.5, 10.5, 28.0], "elements": "Si O O O O O O O O O Si O Si O O Si Si Si O O O O Si O O O O O Si O O Si O O O Si Si O O O O O O O O Si O Si O O Si Si Si O Si Si Si Si O O Si O O Si O O O Si O O Si O O O Hf Hf Hf O O Hf Hf O O O O Hf O O O Hf O O Hf O O O Hf O O Hf Hf Hf O Hf O O O O Hf O Hf O O O Hf Hf O O O O Hf O Hf O Hf O O O O Hf O O O O O O O Hf O O O O Hf Hf O O Ca O O Ca Ga O O Ga Ca O Ca O Ga O O Ga", "tags": "101111111000101100001001001001001111110001001000101111111000110011000111211211111111222211121212121221211221222221112122212122121222112111211222111111111111111111", "positions_angstrom": [[6.72, 4.473, 12.133], [1.604, 3.578, 8.475], [4.544, 2.45, 12.86], [3.363, 3.425, 10.548], [6.192, 4.241, 13.703], [9.007, 1.544, 9.513], [0.542, 5.763, 15.306], [5.941, 3.557, 11.035], [5.255, 7.734, 13.519], [5.848, 6.997, 8.838], [1.526, 3.075, 6.942], [8.261, 9.441, 5.211], [5.64, 2.734, 14.035], [1.726, 1.472, 6.877], [10.315, 6.058, 12.691], [0.249, 7.545, 12.224], [8.939, 3.014, 5.857], [4.393, 4.19, 6.884], [9.164, 0.213, 7.334], [5.529, 4.785, 5.826], [4.553, 1.176, 10.629], [5.599, 0.946, 6.04], [9.341, 0.075, 5.716], [1.754, 7.534, 11.593], [7.541, 5.536, 7.395], [2.897, 3.779, 6.278], [2.706, 5.54, 12.927], [0.413, 10.182, 5.454], [8.28, 0.438, 8.654], [5.804, 9.811, 14.892], [4.138, 5.215, 8.117], [7.196, 8.347, 5.843], [0.942, 2.684, 11.144], [7.318, 8.405, 11.852], [2.895, 9.731, 10.09], [1.188, 1.938, 12.81], [3.015, 9.284, 8.544], [4.955, 2.497, 15.439], [1.435, 9.415, 7.694], [3.192, 10.084, 5.806], [8.231, 4.339, 5.154], [7.024, 1.826, 13.978], [5.116, 2.912, 7.58], [6.744, 0.899, 8.369], [8.266, 6.974, 9.679], [7.1, 5.345, 5.836], [7.702, 2.66, 6.881], [7.386, 6.855, 8.339], [3.331, 7.707, 8.406], [7.171, 6.848, 5.155], [1.804, 3.628, 10.109], [4.314, 6.554, 8.987], [4.596, 2.667, 11.235], [8.255, 4.126, 12.186], [3.479, 0.143, 11.3], [8.346, 8.355, 10.559], [6.679, 7.302, 12.858], [1.708, 10.411, 6.438], [7.702, 8.119, 7.372], [9.097, 1.572, 5.065], [2.542, 6.127, 11.39], [0.387, 3.366, 13.463], [4.488, 10.1, 8.035], [6.295, 1.896, 7.178], [8.107, 9.599, 9.61], [2.264, 0.844, 12.069], [5.653, 8.899, 5.861], [4.717, 10.113, 6.426], [10.487, 3.394, 6.368], [1.548, 5.184, 10.507], [4.713, 9.234, 13.838], [3.917, 6.349, 10.56], [4.76, 5.973, 22.934], [6.496, 6.049, 19.244], [5.165, 5.929, 17.668], [6.199, 9.476, 21.408], [2.531, 0.55, 15.591], [9.029, 9.415, 18.932], [2.042, 1.818, 14.283], [10.46, 2.516, 17.745], [2.674, 7.683, 18.794], [8.993, 2.522, 19.112], [6.476, 2.412, 19.177], [6.723, 0.914, 17.022], [2.319, 5.975, 22.883], [0.949, 2.475, 21.403], [10.011, 9.475, 22.934], [5.084, 0.726, 21.117], [0.828, 9.864, 15.576], [5.195, 2.568, 17.465], [8.484, 9.762, 14.96], [10.333, 7.725, 21.12], [7.852, 0.713, 18.782], [5.085, 7.724, 21.121], [3.922, 7.415, 17.082], [10.335, 4.226, 21.118], [0.029, 9.527, 17.548], [2.319, 2.475, 22.876], [9.021, 6.016, 18.789], [8.865, 4.223, 22.512], [6.202, 2.475, 21.413], [7.884, 4.25, 18.75], [10.011, 5.974, 22.934], [7.866, 7.748, 18.782], [4.017, 4.306, 17.296], [5.084, 4.224, 21.12], [2.36, 0.722, 20.921], [1.274, 4.117, 17.368], [0.95, 5.976, 21.408], [2.319, 9.478, 22.881], [3.612, 4.222, 22.509], [7.57, 2.478, 22.89], [7.612, 4.22, 20.927], [1.237, 5.937, 19.183], [2.643, 4.216, 18.849], [0.094, 5.842, 17.382], [7.612, 0.73, 20.928], [3.928, 0.802, 17.08], [7.611, 7.724, 20.926], [4.76, 9.474, 22.932], [3.613, 0.723, 22.506], [1.227, 2.478, 19.333], [6.199, 5.974, 21.41], [6.712, 7.573, 17.004], [3.614, 7.723, 22.51], [7.569, 9.478, 22.881], [3.689, 9.421, 18.95], [2.362, 4.226, 20.922], [1.239, 7.718, 17.321], [8.864, 7.724, 22.51], [10.013, 2.473, 22.932], [10.333, 0.724, 21.116], [9.287, 7.805, 16.88], [3.806, 5.97, 19.188], [4.76, 2.472, 22.935], [10.326, 0.943, 13.003], [9.394, 0.786, 17.297], [2.74, 0.694, 18.888], [7.57, 5.976, 22.883], [1.421, 0.94, 17.325], [6.56, 9.483, 19.188], [2.362, 7.724, 20.926], [0.949, 9.475, 21.406], [8.865, 0.724, 22.511], [6.436, 6.035, 11.91], [6.51, 4.278, 17.289], [9.14, 2.263, 11.435], [7.695, 6.954, 14.134], [3.783, 2.458, 19.008], [1.925, 7.64, 15.146], [7.131, 0.538, 15.235], [3.355, 9.354, 14.745], [1.188, 9.549, 19.212], [10.163, 10.018, 14.109], [8.881, 4.783, 14.204], [9.276, 4.133, 17.094], [5.203, 9.387, 17.272], [9.818, 8.348, 11.198], [1.097, 5.018, 13.631], [4.39, 9.849, 12.395], [0.317, 8.41, 13.592], [7.948, 8.022, 15.607]]}, "structure_after_r2SCAN": {"cell_angstrom": [10.5, 10.5, 28.0], "elements": "Si O O O O O O O O O Si O Si O O Si Si Si O O O O Si O O O O O Si O O Si O O O Si Si O O O O O O O O Si O Si O O Si Si Si O Si Si Si Si O O Si O O Si O O O Si O O Si O O O Hf Hf Hf O O Hf Hf O O O O Hf O O O Hf O O Hf O O O Hf O O Hf Hf Hf O Hf O O O O Hf O Hf O O O Hf Hf O O O O Hf O Hf O Hf O O O O Hf O O O O O O O Hf O O O O Hf Hf O O Ca O O Ca Ga O O Ga Ca O Ca O Ga O O Ga", "tags": "101111111000101100001001001001001111110001001000101111111000110011000111211211111111222211121212121221211221222221112122212122121222112111211222111111111111111111", "positions_angstrom": [[6.843, 4.602, 11.73], [1.604, 3.578, 8.475], [4.926, 2.351, 12.542], [3.454, 3.563, 10.513], [6.392, 4.322, 13.326], [9.012, 1.526, 9.526], [0.8, 5.92, 15.072], [6.033, 3.675, 10.664], [5.396, 7.824, 13.374], [5.848, 6.997, 8.838], [1.526, 3.075, 6.942], [8.261, 9.441, 5.211], [5.979, 2.793, 13.688], [1.726, 1.472, 6.877], [10.39, 6.046, 12.511], [0.329, 7.537, 12.101], [8.939, 3.014, 5.857], [4.393, 4.19, 6.884], [9.164, 0.213, 7.334], [5.529, 4.785, 5.826], [4.509, 1.276, 10.29], [5.599, 0.946, 6.04], [9.341, 0.075, 5.716], [1.88, 7.568, 11.587], [7.541, 5.536, 7.395], [2.897, 3.779, 6.278], [2.81, 5.535, 12.856], [0.413, 10.182, 5.454], [8.28, 0.438, 8.654], [6.067, 10.052, 14.468], [4.138, 5.215, 8.117], [7.196, 8.347, 5.843], [1.099, 2.708, 11.078], [7.5, 8.478, 11.807], [2.83, 9.781, 10.023], [1.327, 2.044, 12.68], [3.003, 9.284, 8.505], [5.292, 2.567, 15.085], [1.435, 9.415, 7.694], [3.192, 10.084, 5.806], [8.231, 4.339, 5.154], [7.459, 2.023, 13.683], [5.116, 2.912, 7.58], [6.744, 0.899, 8.369], [8.309, 6.961, 9.65], [7.1, 5.345, 5.836], [7.702, 2.66, 6.881], [7.386, 6.855, 8.339], [3.327, 7.709, 8.376], [7.171, 6.848, 5.155], [1.9, 3.703, 10.059], [4.322, 6.57, 8.952], [4.744, 2.722, 10.951], [8.383, 4.294, 11.749], [3.568, 0.221, 11.11], [8.462, 8.363, 10.477], [6.794, 7.332, 12.697], [1.708, 10.411, 6.438], [7.702, 8.119, 7.372], [9.097, 1.572, 5.065], [2.632, 6.149, 11.343], [0.343, 3.423, 13.313], [4.488, 10.1, 8.035], [6.295, 1.896, 7.178], [8.125, 9.582, 9.547], [2.464, 0.883, 12.073], [5.653, 8.899, 5.861], [4.717, 10.113, 6.426], [10.487, 3.394, 6.368], [1.609, 5.25, 10.444], [4.956, 9.388, 13.512], [3.99, 6.383, 10.528], [5.125, 6.125, 22.545], [6.826, 6.183, 18.858], [5.497, 6.076, 17.273], [6.564, 9.628, 21.018], [2.832, 0.768, 15.22], [9.376, 9.56, 18.564], [2.262, 2.197, 14.087], [10.789, 2.663, 17.37], [3.023, 7.829, 18.402], [9.341, 2.661, 18.744], [6.827, 2.572, 18.792], [7.043, 1.046, 16.666], [2.684, 6.127, 22.494], [1.314, 2.627, 21.013], [10.376, 9.627, 22.545], [5.449, 0.878, 20.727], [1.168, 10.029, 15.229], [5.53, 2.712, 17.103], [8.733, 9.818, 14.696], [10.698, 7.877, 20.73], [8.205, 0.851, 18.398], [5.45, 7.876, 20.731], [4.239, 7.548, 16.674], [10.7, 4.378, 20.729], [0.37, 9.661, 17.184], [2.684, 2.627, 22.486], [9.342, 6.154, 18.459], [9.23, 4.376, 22.122], [6.567, 2.627, 21.023], [8.214, 4.388, 18.361], [10.376, 6.126, 22.544], [8.196, 7.897, 18.414], [4.35, 4.44, 16.902], [5.449, 4.376, 20.73], [2.725, 0.875, 20.531], [1.598, 4.269, 17.014], [1.315, 6.128, 21.019], [2.684, 9.631, 22.491], [3.977, 4.374, 22.119], [7.934, 2.63, 22.501], [7.977, 4.372, 20.538], [1.596, 6.097, 18.821], [2.987, 4.362, 18.458], [0.403, 6.003, 17.063], [7.977, 0.882, 20.538], [4.238, 0.95, 16.703], [7.976, 7.877, 20.537], [5.124, 9.626, 22.542], [3.978, 0.875, 22.116], [1.578, 2.622, 18.948], [6.564, 6.126, 21.02], [7.019, 7.71, 16.66], [3.978, 7.875, 22.12], [7.934, 9.63, 22.491], [4.033, 9.565, 18.554], [2.727, 4.378, 20.532], [1.576, 7.873, 16.95], [9.229, 7.876, 22.121], [10.378, 2.625, 22.542], [10.698, 0.876, 20.727], [9.605, 7.922, 16.566], [4.157, 6.12, 18.794], [5.125, 2.624, 22.545], [10.521, 1.002, 12.851], [9.722, 0.928, 16.915], [3.076, 0.844, 18.498], [7.934, 6.128, 22.493], [1.744, 1.099, 16.955], [6.901, 9.632, 18.805], [2.727, 7.876, 20.536], [1.314, 9.627, 21.017], [9.23, 0.876, 22.121], [6.479, 6.16, 11.655], [6.846, 4.417, 16.88], [9.232, 2.308, 11.399], [7.814, 6.911, 13.934], [4.133, 2.607, 18.636], [2.311, 7.687, 14.78], [7.46, 0.662, 14.893], [3.614, 9.542, 14.419], [1.537, 9.712, 18.832], [10.41, 10.05, 13.874], [8.901, 4.727, 13.897], [9.585, 4.273, 16.737], [5.518, 9.538, 16.874], [9.97, 8.365, 11.032], [1.171, 5.027, 13.498], [4.632, 9.89, 12.03], [0.349, 8.354, 13.498], [8.28, 8.067, 15.28]]}, "run_times": ["melt and quench of 2 cells with the learned potential PET-MAD, 64 runs (162 atoms): 1,924 to 5,153 s each on 4 vCPUs (AMD EPYC, Intel Xeon).", "r²SCAN relaxation, 127 runs (162 atoms): 104 to 951 s each on 16 vCPUs (AMD EPYC, Intel Xeon).", "HSE06 single point, 4 runs (162 atoms): 453 to 1,264 s each on 16 vCPUs (AMD EPYC, Intel Xeon)."]}